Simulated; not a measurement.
{"formula": "Rb2Na2CeSe4", "space_group": "C2/m", "property": "effective masses", "method": {"name": "r²SCAN+rVV10 without spin–orbit coupling or phonons, as the bare bands' conductivity masses, averaged over each edge's carriers at 300 K", "program": "The DFT code and BoltzTraP2 26.3.1"}, "notes": ["A carrier's mass is the harmonic mean over directions.", "The distance to the next band is the least at one k-point, among the states within 0.1 eV of the edge.", "A density-of-states mass gives the effective density of states at 300 K, and can lie under the conductivity mass where a band isn't parabolic.", "Values are capped at 50 mₑ. A heavier mass is only rough, and the interpolation's noise can make it far too light.", "Coordinates of k are in the reciprocal axes of the conventional cell.", "The remaining notes are on the crystal's structure and ground state.", "r²SCAN leaves the 4f electron of trivalent Ce at the Fermi level, which can make an insulator a metal. A partly filled 4f shell has several states in r²SCAN, and a calculation can end in one that is up to 0.1 eV per atom above the lowest."], "caution": "Some of these results are doubtful; see the notes after them.", "structure": {"cell": {"a": 16.296, "b": 4.45, "c": 8.064, "beta": 111.22}, "sites": [["Rb", "4i", 0.1366, 0, 0.5588], ["Na", "4i", 0.3199, 0, 0.0228], ["Ce", "2a", 0, 0, 0], ["Se", "4i", 0.1884, 0, 0.1834], ["Se", "4i", 0.4954, 0, 0.2337]], "relaxed_in": "r²SCAN+rVV10", "starting_structure": "a calculated one from the Alexandria database"}, "values": {"electron_mass_mₑ": "over 50", "electron_masses_by_direction_mₑ": {"along b": 23, "along c": "over 50", "normal to the bc plane": "over 50"}, "electron_density_of_states_mass_mₑ": 33, "effective_density_of_conduction_states_at_300_K_per_cm3": 4.7e+21, "conduction_bottom_at": "Γ", "distance_to_the_next_conduction_band_eV": 0.01, "hole_mass_mₑ": 3.4, "hole_masses_by_direction_mₑ": {"along b": 1.8, "at 5° from a": 3.9, "at 5° from the normal to the ab plane": 14}, "hole_density_of_states_mass_mₑ": 5.5, "effective_density_of_valence_states_at_300_K_per_cm3": 3.3e+20, "valence_top_at": "zone-boundary point k = (1, 0, 0)", "distance_to_the_next_valence_band_eV": 0.0}, "ground_state": {"method": "r²SCAN+rVV10", "program": "dft", "energy_above_hull_meV_per_atom": 55, "magnetic_order": "none"}, "notes_on_the_results": {"notes": ["The conduction band comes within 0.02 eV of its bottom at the zone-boundary point k = (1, 0, 0) too.", "Electrons, whose edge lies at Γ: 23.3 mₑ along b, 660 along c and 2700 normal to the bc plane, with a harmonic mean of 67. Their band comes within 0.02 eV of that edge at the zone-boundary point k = (1, 0, 0), where the gap counts as direct. Their density-of-states mass, with all bands and valleys, is 33.0 mₑ. At the edge's own wavevector, the next band lies 0.12 eV higher. Among the states within 0.1 eV of the edge, that vertical distance falls to about 0.01 eV.", "HSE06 puts the conduction bottom at zone-boundary point k = (0.5, 0.5, −0.5), so the electrons' masses may differ from these.", "With spin–orbit coupling the conduction bottom is at the zone-boundary point k = (0.5, 0.5, 0), so the electrons' masses may differ from these.", "The conduction band may be cerium's 4f, which r²SCAN misplaces.", "The remaining notes are on the crystal's structure and ground state.", "At its size, the gap in r²SCAN+rVV10 is typically 20 to 40% too narrow, by our tests, and can be under half the real one.", "Its Ce comes out tetravalent, with no moment, which is doubtful in a compound without N, O, F or Cl: in our tests Ce was trivalent in all 30 such compounds that had a gap and a measured structure, though most of their formulas ask for that. So the real crystal, if it exists, may have moments on Ce, and then a narrower gap or none, whatever the method's usual error."], "on_the_method": {"known_error": "We have no test on bands as narrow as its electrons' and holes', whose masses depend strongly on the functional, and whose real carriers often hop as small polarons."}}, "run_times": {"this_property": ["r²SCAN+rVV10 single point with band energies, 5 runs (9 atoms, 36 k-points): from 4 s (bands at 58 k-points) to 21 s (bands at 320 k-points) on 16 vCPUs, summing to 58 s.", "BoltzTraP2, band interpolation and Boltzmann transport (9 atoms, 12 bands, 584 irreducible k-points): 16 s on 4 vCPUs (Intel Xeon).", "Together these used 17 vCPU-minutes."]}}